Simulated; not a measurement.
{"formula": "TiSnO4", "space_group": "Cm", "property": "dielectric response", "method": {"name": "r²SCAN perturbation theory, at 0 K", "program": "dft", "known_error": "In our tests against measurements, in r²SCAN, electronic permittivities over 5, in transition metals' compounds, were typically 16% too high (12 crystals), and static ones from 20 to 40 were 16% off (20, mostly measured at room temperature)."}, "notes": ["The indices and the reflectance, at normal incidence, hold well below the gap and above the vibrations, and the polarisability is by Clausius and Mossotti's relation. A single permittivity is a mean over directions, and the single index and the reflectance follow from the mean electronic permittivity. The principal indices are listed lowest first, and the birefringence is their spread.", "Tensors have x along a and y in the plane of a and b, and a Born tensor is that of the atom at its site's listed position, with a row for each direction of the field. An element's sites are numbered in the structure's order.", "The listed frequencies are harmonic, at Γ and transverse, with each degenerate set given once. Stability away from Γ wasn't calculated.", "The static permittivity is for a cell that keeps its shape, so it leaves out any part from a piezoelectric strain.", "The values leave out spin–orbit coupling.", "The remaining notes are on the crystal's structure and ground state.", "The gap in r²SCAN is typically 20 to 30% too narrow, by our tests."], "caution": "Some of these results are doubtful; see the notes after them.", "structure": {"cell": {"a": 9.078, "b": 6.603, "c": 7.346, "beta": 112.33}, "sites": [["Ti", "2a", 0, 0, 0], ["Ti", "2a", 0.02, 0, 0.5073], ["Ti", "2a", 0.3414, 0, 0.8175], ["Sn", "2a", 0.343, 0, 0.317], ["Sn", "2a", 0.6761, 0, 0.1499], ["Sn", "2a", 0.6811, 0, 0.6532], ["O", "2a", 0.1153, 0, 0.7772], ["O", "2a", 0.2446, 0, 0.5303], ["O", "2a", 0.4383, 0, 0.1052], ["O", "2a", 0.5667, 0, 0.8463], ["O", "2a", 0.7909, 0, 0.4534], ["O", "2a", 0.9136, 0, 0.1893], ["O", "4b", 0.0144, 0.297, 0.4802], ["O", "4b", 0.1692, 0.1922, 0.1442], ["O", "4b", 0.351, 0.3019, 0.829]], "relaxed_in": "r²SCAN", "starting_structure": "a calculated one from the Materials Project"}, "values": {"static_permittivity": 35.3, "electronic_permittivity": 5.13, "ionic_permittivity": 30.2, "refractive_index": 2.26, "principal_refractive_indices": [2.163, 2.251, 2.376], "birefringence": 0.213, "reflectance_below_the_gap": 0.15, "electronic_polarisability_Å3_per_formula_unit": 9.39, "static_permittivity_tensor": [[23.8, 0, 4.9], [0, 58.5, 0], [4.9, 0, 23.6]], "electronic_permittivity_tensor": [[5.14, 0, 0.48], [0, 5.07, 0], [0.48, 0, 5.18]], "born_charges_e": [{"site": "Ti1", "mean": 5.73, "tensor": [[5.78, 0, 0.26], [0, 5.5, 0], [0.14, 0, 5.91]]}, {"site": "Ti2", "mean": 5.61, "tensor": [[5.29, 0, 1.11], [0, 5.98, 0], [1.22, 0, 5.57]]}, {"site": "Ti3", "mean": 5.88, "tensor": [[5.53, 0, 1.03], [0, 6.54, 0], [1.41, 0, 5.57]]}, {"site": "Sn1", "mean": 4.75, "tensor": [[4.88, 0, 0.13], [0, 3.94, 0], [-0.28, 0, 5.43]]}, {"site": "Sn2", "mean": 4.6, "tensor": [[4.5, 0, 1.07], [0, 4.91, 0], [0.46, 0, 4.39]]}, {"site": "Sn3", "mean": 4.54, "tensor": [[5.03, 0, -0.43], [0, 4.21, 0], [0.16, 0, 4.36]]}, {"site": "O1", "mean": -2.71, "tensor": [[-3.34, 0, -0.25], [0, -1.15, 0], [-0.33, 0, -3.63]]}, {"site": "O2", "mean": -2.63, "tensor": [[-3.13, 0, -0.07], [0, -1.31, 0], [0.03, 0, -3.45]]}, {"site": "O3", "mean": -2.47, "tensor": [[-2.39, 0, 0.14], [0, -1.42, 0], [0.17, 0, -3.59]]}, {"site": "O4", "mean": -2.42, "tensor": [[-3.72, 0, 0.17], [0, -1.42, 0], [-0.03, 0, -2.12]]}, {"site": "O5", "mean": -2.61, "tensor": [[-3.68, 0, -0.13], [0, -1.43, 0], [-0.17, 0, -2.71]]}, {"site": "O6", "mean": -2.68, "tensor": [[-3.18, 0, 0.93], [0, -1.26, 0], [1.16, 0, -3.59]]}, {"site": "O7", "mean": -2.56, "tensor": [[-1.77, 0.18, -0.41], [0.01, -4.03, 0.2], [-0.46, 0.24, -1.89]]}, {"site": "O8", "mean": -2.45, "tensor": [[-2.21, -0.59, -0.89], [-0.54, -3.09, -0.39], [-0.69, -0.25, -2.05]]}, {"site": "O9", "mean": -2.79, "tensor": [[-1.8, -0.36, -0.68], [-0.47, -4.43, -0.66], [-0.82, -0.65, -2.14]]}], "infrared_active_frequencies_cm-1": [91, 107, 121, 135, 146, 153, 164, 196, 200, 223, 243, 250, 254, 267, 269, 270, 279, 282, 292, 304, 314, 327, 335, 345, 351, 357, 395, 407, 417, 435, 444, 456, 458, 470, 490, 492, 500, 510, 514, 539, 553, 580, 603, 609, 615, 632, 679, 703, 743, 753, 796], "permittivity_that_each_adds": [8.05, 0.05, 0.11, 0.03, 0.79, 0.62, 0.28, 5.55, 0.11, 0.01, 2.32, 0.24, 0.2, 2.8, 0.03, 0.64, 0.22, 0.35, 0.0, 0.65, 0.17, 0.09, 0.42, 1.58, 0.01, 2.07, 0.38, 0.0, 0.02, 0.14, 0.03, 0.01, 0.11, 0.18, 0.1, 0.42, 0.28, 0.12, 0.13, 0.04, 0.0, 0.35, 0.12, 0.25, 0.02, 0.02, 0.0, 0.01, 0.0, 0.0, 0.01], "other_optical_frequencies_cm-1": [], "highest_polar_longitudinal_frequency_cm-1": 811}, "ground_state": {"method": "r²SCAN", "program": "dft", "energy_above_hull_meV_per_atom": 34, "magnetic_order": "none"}, "notes_on_the_results": {"notes": ["The k-mesh may be coarse for the vibrations. It wasn't refined further, since a small error in their forces would change the static permittivity by under 4%.", "Of the 30.2 that the ions add to the mean permittivity, 8.05 comes from the vibration at 91 cm⁻¹ (kinetic energy 64% Ti and 30% Sn), 5.55 from that at 196 cm⁻¹ (60% O, 26% Ti and 14% Sn) and 2.80 from that at 267 cm⁻¹ (56% O, 29% Sn and 15% Ti). The polar vibrations' mean frequency, weighted by what each adds and taken over inverse squares, is 149 cm⁻¹.", "The lowest optical vibration's kinetic energy is 64% Ti and 30% Sn, and the highest one's 97% O.", "The remaining notes are on the crystal's structure and ground state.", "Another structure of this formula, one from the Materials Project in space group Cmmm, lies 9 meV per atom below the crystal."]}, "run_times": {"this_property": ["r²SCAN DFPT Γ-point phonons, permittivity and Born charges with their ground state (18 atoms, 75 k-points, further k-points of its own for the field's response): 65 s on 16 vCPUs (AMD EPYC)."]}}